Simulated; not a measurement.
{"formula": "FeCr2O4", "space_group": "Fd-3m", "property": "relaxed structure and ground state", "method": {"name": "PBE", "program": "dft", "in_general": "The crystal is relaxed with density functional theory in a plane-wave PAW code, using PBE, a GGA functional, with spin. DFT starts from a learned potential's guess (PET-MAD or PET-OMat) where that lies near the starting structure, and from the starting structure too where the guess goes far. A few collinear magnetic orders are tried wherever a moment survives, and the relaxation keeps the starting symmetry unless such an order lowers it. All this is at 0 K, for perfectly ordered crystals, without zero-point energy, spin–orbit coupling, a Hubbard U or long-range dispersion forces.", "caveats": ["The ground state's runs didn't search the filling of the open d or f shell, so a state of lower energy, perhaps with a gap, may have been missed."]}, "caution": "Some of these results are doubtful; see the notes after them.", "structure": {"origin_choice": 2, "cell": {"a": 8.378}, "sites": [["Fe", "8a", 0.125, 0.125, 0.125], ["Cr", "16d", 0.5, 0.5, 0.5], ["O", "32e", 0.2609, 0.2609, 0.2609]], "relaxed_in": "PBE", "starting_structure": "a measured one from the Crystallography Open Database", "before_relaxation": {"space_group": "Fd-3m", "origin_choice": 2, "cell": {"a": 8.376}, "sites": [["Fe", "8a", 0.125, 0.125, 0.125], ["Cr", "16d", 0.5, 0.5, 0.5], ["O", "32e", 0.2627, 0.2627, 0.2627]]}}, "values": {"volume_Å3_per_atom": 10.5, "density_g_per_cm3": 5.06, "formation_energy_eV_per_atom": -1.695, "band_gap_eV": 0.0, "magnetic_order": "ferrimagnetic", "net_spin_moment_μB_per_formula_unit": 1.0, "largest_atomic_spin_moment_μB": 3.1}, "measured": ["Measured at an unlisted temperature: a = 8.376 Å (Lenaz et al., Physics and Chemistry of Minerals, 2004; COD 9007325). The relaxed volume is 0.1% larger. In the measured cell, the relaxed fractional coordinates put every atom within 0.03 Å of its measured place."], "notes_on_the_results": {"notes": ["Relaxed FeCr₂O₄: space group Fd-3m, 14 atoms in the primitive cell, 10.50 Å³ per atom, 5.06 g/cm³", "Neighbours: Fe has 4 O at 1.97 Å [FeO₄ tetrahedron]. Cr has 6 O at 2.01 Å [CrO₆ octahedron, angles 85 to 95°]. O has 1 Fe at 1.97 Å and 3 Cr at 2.01 Å. The shortest Cr–Cr distance is 2.96 Å, Fe–Cr 3.47 Å and Fe–Fe 3.63 Å.", "Formation energy: −1.695 eV per atom, from ferromagnetic bcc Fe (space group Im-3m), antiferromagnetic bcc Cr (space group Im-3m) and O₂ molecules.", "Magnetism: undecided, since the lowest states are too close to rank with confidence. One has a net moment of 2.0 μB per formula unit, and the results here are for another, which is ferrimagnetic, with a net moment of 1.00 μB per formula unit (μ₀M = 0.159 T). Spins are opposed in half of the Cr–Cr pairs at 2.96 Å and in 3/4 of the Cr–Fe pairs at 3.47 Å. The moments within atomic spheres, whose radii are about 0.4 of each atom's shortest bond and so grow with it, are Fe 3.10; Cr 2.34 and −2.34; O 0.06 μB.", "This is the lowest state found from 19 collinear starts. On the structure relaxed from parallel spins, rougher runs with fewer k-points give the states these energies in meV per Fe or Cr atom, by the share of pairs that are opposed: Cr opposed to Fe (none of Cr–Cr at 2.98 Å, all of Cr–Fe at 3.50 Å and none of Fe–Fe at 3.65 Å), −121; this order (half of Cr–Cr at 2.98 Å, 3/4 of Cr–Fe at 3.50 Å and none of Fe–Fe at 3.65 Å), −117; 2/3 of Cr–Cr at 2.98 Å, half of Cr–Fe at 3.50 Å and none of Fe–Fe at 3.65 Å, −93; parallel, 0. With each relaxed and with the full k-points, this state lies 127 meV per Fe or Cr atom below parallel spins. The order that is lowest in the list ends 2.0 meV per Fe or Cr atom above this one. The list leaves out further states, from −92 up.", "The Fe ions lie on a symmetry axis with their d level partly filled. Uniform strains that split it led to no clearly lower state, but no run started from a Jahn–Teller distortion that alternates from ion to ion. So PBE could have missed a gap that needs such a distortion, or an order of the orbitals or charges.", "This order strains the crystal by up to 1.5%, which is averaged out in the structure above.", "Band gap (PBE): none, so it is a metal. The density of states at the Fermi level, averaged over about 0.1 eV, is 0.84 per eV per atom. Its spin polarisation is 100%, in favour of the minority spin. It is a half-metal: the majority spin has a gap of 1.68 eV, with the Fermi level 1.02 eV above the gap's lower edge."]}, "run_times": {"this_calculation": ["PBE single point, 25 runs: from 2 s (14 atoms, 5×5×5 k-mesh, light settings) to 68 s (14 atoms, 5×5×5 k-mesh, spin-polarised, light settings) on 4 vCPUs, summing to 9.2 min.", "PBE single point, 2 runs (spin-polarised): 19 s (28 atoms, 64 k-points, light settings) and 21 s (14 atoms, 676 k-points) on 16 vCPUs (Intel Xeon).", "PBE relaxation, 4 runs (spin-polarised): from 22 s (14 atoms, 7×7×7 k-mesh, 5 steps) to 6.6 min (28 atoms, 150 k-points, 7 steps) on 16 vCPUs, summing to 8.1 min.", "PBE single point with band energies, 3 runs (14 atoms, 676 k-points, spin-polarised): from 20 s (bands at 28 k-points) to 33 s (bands at 22 k-points) on 16 vCPUs, summing to 77 s.", "Together these used 3.3 vCPU-hours."]}}